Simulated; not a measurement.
{"formula": "BeSnN2", "space_group": "Pna2_1", "property": "spontaneous polarisation and its reversal", "method": {"name": "r²SCAN, by the Berry phase along a path from a relaxed non-polar structure, at 0 K", "program": "The DFT code, with our own scripts for that structure, the path, the branch and the barrier", "known_error": "In our tests on 22 ferroelectric phases, the polarisation at 0 K was typically 28% from the one measured at finite temperature and usually too high, by half or more in all five with barriers under 5 meV per atom. At worst it was 6.6 times the measured one in SrBi₂Ta₂O₉ and 3.5 times in Sn₂P₂S₆, or 1.9 and 2.3 times other published values, which we took up only after seeing those misses. No measurement tests the barrier or the field."}, "notes": ["The polarisation is the change from the reference, a non-polar structure halfway to the reversed crystal, on the one branch that the Berry phase follows over 7 points of a path from there to the crystal, which are interpolated and not relaxed. It is the charge that this route carries, and one that moves other atoms, or turns whole molecules, can give another size or the opposite sign.", "The reference was relaxed with its symmetry held, and is given with its own axes, origin and order of sites.", "The shifts of the crystal's sites run from the reference to the crystal, and are measured from the mean of the N atoms.", "The reference is the top of the path. Another route could be easier.", "The ideal field comes from the path's steepest slope of the energy against the polarisation, with the whole crystal turning over at once. Real crystals switch at far lower fields, by moving the walls between domains, if they don't break down first.", "Of six far references that were found, DFT was given only the two that a learned potential, PET-OMat, chose after relaxing each itself. No value here is the potential's.", "The values leave out spin–orbit coupling.", "The remaining notes are on the crystal's structure and ground state.", "The gap in r²SCAN is typically 20 to 30% too narrow, by our tests."], "caution": "Some of these results are doubtful; see the notes after them.", "values": {"spontaneous_polarisation_μC_per_cm2": 136, "switching_barrier_upper_bound_meV_per_atom": 231, "polar_well_depth_upper_bound_meV_per_atom": 231, "ideal_switching_field_upper_bound_MV_per_cm": 39.0, "its_components_along_the_axes_μC_per_cm2": {"c": -136}, "quanta_between_branches_μC_per_cm2": {"c": 46.7}, "shifts_along_the_polarisation_Å": {"Be": 0.64, "Sn": 0.62, "N1": -0.15, "N2": 0.15}, "reference_band_gap_eV": 1.24, "reference_energy_above_the_crystal_meV_per_atom": 231, "reference_structure": {"space_group": "Pnma", "cell": {"a": 5.559, "b": 5.095, "c": 6.428}, "sites": [["Be", "4c", 0.0843, 0.25, 0.1309], ["Sn", "4c", 0.0986, 0.25, 0.6191], ["N", "4c", 0.3996, 0.25, 0.1496], ["N", "4c", 0.4532, 0.25, 0.5984]]}}, "structure": {"cell": {"a": 5.502, "b": 6.236, "c": 5.101}, "sites": [["Be", "4a", 0.0747, 0.1244, 0], ["Sn", "4a", 0.1036, 0.6223, 0.0032], ["N", "4a", 0.0527, 0.1014, 0.6532], ["N", "4a", 0.1032, 0.6472, 0.5959]], "relaxed_in": "r²SCAN", "starting_structure": "a guess, made by putting other elements into another crystal's structure, and relaxing or resizing it with learned potentials"}, "ground_state": {"method": "r²SCAN", "program": "dft", "energy_above_hull_meV_per_atom": 57, "magnetic_order": "none"}, "notes_on_the_results": {"notes": ["The path has a gap at every point that was calculated.", "The search went on to far references, which take a large shear, or a shift of over 1.2 Å for some atom or 0.56 Å as a root mean square. Their paths' values are printed only for comparison, since a real crystal may well not switch by so long a route.", "A far one, in space group P2/c, lies 399 meV per atom above the crystal. Its unrelaxed path's barrier is 599 meV per atom, and it carries 4.5 μC/cm².", "A far one, in space group C222_1, lies 326 meV per atom above the crystal. It gives no polarisation, since on the way to it the gap closes, or falls under 0.15 eV, in r²SCAN (whose gaps are usually too narrow)."]}, "run_times": {"this_property": ["r²SCAN relaxation, 2 runs (16 atoms): 11 s (54 k-points, 6 steps) and 20 s (48 k-points, 11 steps) on 4 vCPUs (AMD EPYC).", "r²SCAN relaxation, 3 runs (16 atoms): from 7 s (60 k-points, 6 steps) to 15 s (54 k-points, 13 steps) on 16 vCPUs (AMD EPYC), summing to 29 s.", "r²SCAN single point, 2 runs (16 atoms): 9 s (200 k-points) and 15 s (192 k-points) on 4 vCPUs (AMD EPYC).", "r²SCAN single point (16 atoms, 252 k-points): 7 s on 16 vCPUs (AMD EPYC).", "r²SCAN single point with band energies, 3 runs (16 atoms): from 8 s (48 k-points, bands at 93 k-points) to 17 s (120 k-points, bands at 134 k-points) on 16 vCPUs (AMD EPYC), summing to 33 s.", "r²SCAN single point with band energies, 3 runs (16 atoms): from 7 s (48 k-points, bands at 11 k-points) to 18 s (120 k-points, bands at 12 k-points) on 4 vCPUs (AMD EPYC), summing to 35 s.", "r²SCAN single point with Berry-phase polarisation, 8 runs (16 atoms): from 48 s to 63 s (both of those: 252 k-points) on 4 vCPUs (AMD EPYC), summing to 7.7 min.", "r²SCAN single point with Berry-phase polarisation, 16 runs (16 atoms): from 23 s (294 k-points) to 74 s (392 k-points) on 16 vCPUs (AMD EPYC), summing to 9.1 min.", "The learned potential PET-OMat, screening of polarisation-switching paths (16 atoms, 6 paths): 41 s on 4 vCPUs (AMD EPYC).", "r²SCAN single point with Berry-phase polarisation, stopped by an error, 2 runs (16 atoms, 392 k-points): 26 to 27 s each on 16 vCPUs (AMD EPYC).", "Together these used 3.6 vCPU-hours."]}}